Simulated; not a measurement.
{"formula": "ZrPd9Sn2", "space_group": "P4/mmm", "property": "electric field gradients and quadrupole couplings", "method": {"name": "r²SCAN", "program": "our DFT code", "known_error": "In our tests on 74 crystals, 83 quadrupole couplings of various elements lay typically 10% from the measured ones, and within 25% four times in five, though small ones can be far off."}, "notes": ["The gradients are for atoms at rest. Vzz is the tensor's principal value of largest size. A coupling is the size of eQVzz/h, for the isotope's tabulated quadrupole moment Q (Stone, IAEA, INDC(NDS)-0833, 2021). A site's number counts its element's sites in the structure's order.", "Spin–orbit coupling is left out, which can move the gradients at and beside Sn. In our tests it moved some heavy elements' by next to nothing, and Bi's in Bi₂Se₃ by over half."], "caution": "Some of these results are doubtful; see the notes after them.", "values": {"sites": {"Zr": {"Vzz_1e21_V_per_m2": 0.88, "asymmetry": 0.0, "isotope": "91Zr", "quadrupole_coupling_size_MHz": 3.74, "highest_NQR_line_MHz": 1.12}, "Pd1": {"Vzz_1e21_V_per_m2": -9.73, "asymmetry": 0.0, "Vzz_axis": "along c", "isotope": "105Pd", "quadrupole_coupling_size_MHz": 155, "highest_NQR_line_MHz": 46.6}, "Pd2": {"Vzz_1e21_V_per_m2": -8.98, "asymmetry": 0.03, "Vzz_axis": "at right angles to c", "isotope": "105Pd", "quadrupole_coupling_size_MHz": 143, "highest_NQR_line_MHz": 43.0}, "Pd3": {"Vzz_1e21_V_per_m2": -8.62, "asymmetry": 0.0, "Vzz_axis": "along c", "isotope": "105Pd", "quadrupole_coupling_size_MHz": 138, "highest_NQR_line_MHz": 41.3}, "Pd4": {"Vzz_1e21_V_per_m2": -9.13, "asymmetry": 0.07, "Vzz_axis": "at right angles to c", "isotope": "105Pd", "quadrupole_coupling_size_MHz": 146, "highest_NQR_line_MHz": 43.7}, "Sn": {"Vzz_1e21_V_per_m2": null}}}, "structure": {"cell": {"a": 4.004, "c": 11.986}, "sites": [["Zr", "1a", 0, 0, 0], ["Pd", "1c", 0.5, 0.5, 0], ["Pd", "2e", 0, 0.5, 0.5], ["Pd", "2h", 0.5, 0.5, 0.3333], ["Pd", "4i", 0, 0.5, 0.1646], ["Sn", "2g", 0, 0, 0.3339]], "relaxed_in": "r²SCAN", "starting_structure": "a calculated one from the Alexandria database"}, "ground_state": {"method": "r²SCAN", "program": "our DFT code", "energy_above_hull_meV_per_atom": 0, "magnetic_order": "none"}, "notes_on_the_results": {"notes": ["In 10²¹ V/m², Vzz comes out as +0.25 (asymmetry 0.00) at Sn. That isn't given as a value, since it changes much with the k-points.", "By Löwdin's projections, Pd1's d orbitals hold 9.29 electrons, and dxy + dx²−y² − (dxz + dyz)/2 − dz² is −0.07, with z along the axis of Vzz; Pd2's d orbitals hold 9.37 electrons, and dxy + dx²−y² − (dxz + dyz)/2 − dz² is −0.06, with z along the axis of Vzz; Pd4's d orbitals hold 9.34 electrons, and dxy + dx²−y² − (dxz + dyz)/2 − dz² is −0.05, with z along the axis of Vzz. These counts move charge from anions to cations, so they compare only between sites with like neighbours, and to about 0.03 electron. A positive imbalance makes Vzz more positive, but uneven p orbitals, which aren't counted, often outweigh it.", "The gradient at Pd1, Pd2, Pd3 and Pd4 is what is left of large parts that cancel. In our repeats of gradients over 0.3 × 10²¹ V/m² that passed our other checks, our DFT code's and VASP's sizes differed by over a quarter at 3 of 36 sites of Pd and 12 of 55 of Pt.", "At Zr, a coarser mesh of k-points may change the gradient by up to a quarter, or by 0.04 × 10²¹ V/m² where it is small."]}, "run_times": {"this_property": ["Our DFT code, r²SCAN single point with electric field gradients (12 atoms, 968 k-points): 13 s on 16 vCPUs (AMD EPYC).", "Our DFT code, r²SCAN single point with electric field gradients (12 atoms, 432 k-points): 28 s on 4 vCPUs (AMD EPYC).", "Our DFT code, r²SCAN single point (12 atoms, 432 k-points): 37 s on 4 vCPUs (AMD EPYC).", "Together these used 7.8 vCPU-minutes."]}}